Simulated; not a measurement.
{"formula": "Ba2Zr7O16", "space_group": "R-3", "property": "thermal expansion", "method": {"name": "the quasi-harmonic approximation to first order (Grüneisen's relation), by finite displacements in r²SCAN", "program": "The DFT code for the forces and stresses, with our own scripts for the phonons and their sums", "known_error": "In our test of r²SCAN on 31 insulators without moments, mostly simple and all bonded in three dimensions, the mean coefficient near 300 K was typically 9% from the measured one, and nine in ten were within 20%, while the seven whose axes were compared, all uniaxial, were typically 1 × 10⁻⁶/K off along an axis and 4 at worst, which a crystal that expands more may exceed."}, "notes": ["The phonons are frozen waves at one special wavevector, in a supercell of 50 atoms, with the crystal pulled and pushed by up to 0.8%.", "The modes and the stiffness are kept as at 0 K, so above 300 K a real crystal's coefficient usually rises further than these do.", "The full quasi-harmonic approximation, which lets the crystal soften as it swells and here, as a simplification, takes each frequency as a straight line in the strain, tends to overshoot in insulators.", "The listed modes are at the volume of 0 K, and their Grüneisen parameters are for pressure from all sides. A single mode's is less sure than a group's, above all at a low frequency.", "Left out are defects, melting and other changes of phase, and any anharmonicity beyond the modes' shift with strain.", "A mean coefficient is over the directions, and at one temperature unless a range is named. The bulk moduli are Reuss's bound. Those at 0 and 300 K are the static lattice's at those temperatures' volumes, so they have only the softening that comes from swelling. The modes are grouped by frequency, and their Grüneisen parameters are weighted by heat capacity. Those, the thermal pressures and any compliances are at the volume of 0 K with zero-point motion, and the mean coefficient is the thermal pressure over three times the modulus there.", "Wavevectors q are in the reciprocal axes of the conventional cell.", "The remaining notes are on the crystal's structure and ground state.", "The gap in r²SCAN is typically 20 to 30% too narrow, by our tests."], "structure": {"cell": {"a": 6.479, "c": 27.197}, "sites": [["Ba", "6c", 0, 0, 0.3337], ["Zr", "3a", 0, 0, 0], ["Zr", "18f", 0.0021, 0.3689, 0.8837], ["O", "6c", 0, 0, 0.2342], ["O", "6c", 0, 0, 0.4315], ["O", "18f", 0.0054, 0.2693, 0.9551], ["O", "18f", 0.0132, 0.2889, 0.1374]], "relaxed_in": "r²SCAN", "starting_structure": "a calculated one from the Materials Project"}, "values": {"mean_linear_expansion_at_300_K_1e-6_per_K": 7.5, "expansion_by_axis_at_300_K_1e-6_per_K": {"a": 7.6, "b": 7.6, "c": 7.1}, "thermal_pressure_by_axis_at_300_K_MPa_per_K": {"a": 4.0, "b": 4.0, "c": 4.2}, "compliances_at_0_K_per_TPa": {"S11 + S12": 3.12, "S13": -1.14, "S33": 3.81}, "mean_linear_expansion_by_temperature_1e-6_per_K": {"100 K": 3.3, "200 K": 6.1, "300 K": 7.5, "400 K": 8.1, "500 K": 8.5, "700 K": 8.8, "1000 K": 9.0, "1300 K": 9.1}, "mean_linear_expansion_from_300_to_1000_K_1e-6_per_K": 8.6, "fully_quasi_harmonic_expansion_at_300_K_1e-6_per_K": 7.7, "mean_gruneisen_parameter_at_300_K": 1.65, "mean_frequency_by_third_of_the_modes_cm-1": {"lowest": 155, "middle": 317, "highest": 545}, "gruneisen_parameter_by_third_of_the_modes": {"lowest": 2.0, "middle": 1.4, "highest": 1.4}, "part_of_mean_expansion_by_third_of_the_modes_1e-6_per_K": {"lowest": 3.6, "middle": 2.3, "highest": 1.6}, "thermal_pressure_at_300_K_MPa_per_K": 4.1, "zero_point_swelling_percent_of_volume": 0.63, "volume_at_300_K_Å3_per_atom": 13.32, "density_at_300_K_g_per_cm3": 5.83, "static_bulk_modulus_GPa": 186, "bulk_modulus_at_0_K_GPa": 182, "bulk_modulus_at_300_K_GPa": 179, "heat_capacity_at_constant_pressure_at_300_K_J_per_K_mol_atoms": 19.9, "specific_heat_at_300_K_J_per_g_K": 0.425, "calculated_wavevectors": [{"at": "q = (1/2, 0, 1/2)", "modes_as_cm-1_and_gruneisen_parameter": [[85, 0.4], [92, 1.6], [96, 1.3], [100, 2.1], [103, 1.7], [117, 2.5], [117, 2.1], [121, 2.4], [123, 1.8], [128, 2.7], [138, 3.7], [141, 2.3], [148, 2.4], [152, 2.8], [170, 1.6], [171, 1.66], [180, 1.64], [181, 2.43], [195, 1.74], [203, 1.41], [213, 1.76], [217, 1.79], [224, 2.04], [226, 1.93], [232, 1.88], [240, 1.36], [253, 1.54], [261, 1.13], [267, 1.06], [274, 1.41], [277, 1.06], [278, 1.4], [282, 1.64], [293, 1.78], [294, 1.36], [304, 1.84], [304, 1.19], [317, 1.13], [320, 1.61], [322, 1.54], [334, 1.37], [335, 1.79], [345, 1.1], [346, 1.56], [356, 1.51], [365, 1.54], [380, 1.51], [386, 1.23], [391, 1.51], [396, 1.79], [417, 1.49], [423, 1.4], [425, 1.56], [449, 1.31], [455, 1.07], [460, 1.68], [467, 1.1], [480, 1.66], [486, 1.18], [498, 1.99], [500, 1.7], [512, 1.44], [512, 1.79], [532, 1.54], [536, 1.47], [562, 1.47], [567, 1.39], [581, 1.37], [639, 1.17], [662, 1.12], [675, 1.29], [676, 1.23], [680, 1.3], [698, 1.34], [736, 1.35]]}]}, "ground_state": {"method": "r²SCAN", "program": "dft", "energy_above_hull_meV_per_atom": 34, "magnetic_order": "none"}, "notes_on_the_results": {"notes": ["As a check, another set that samples the zone more coarsely (one special wavevector, in a supercell of 50 atoms) gives a mean coefficient of 7.3 × 10⁻⁶/K and a mean Grüneisen parameter of 1.62, both at 300 K. Along an axis the two sets' coefficients differ by up to 0.2 × 10⁻⁶/K. Both sets were chosen by the learned potentials PET-OMAD and PET-MAD, which give 7.6 and 7.2 × 10⁻⁶/K for the mean coefficient at 300 K, on structures that the potentials relaxed and DFT didn't.", "In the coarser set of wavevectors, the Grüneisen parameters of the groups of modes differ by up to 0.09, and their mean frequencies by up to 3%.", "No mode at these wavevectors has a negative Grüneisen parameter.", "In DFT the crystal has no imaginary mode at the wavevectors that were calculated for these numbers, near the volume that zero-point motion gives it. It is stable throughout the zone in the learned potentials PET-OMAD, PET-MAD and PET-OMat, on structures that the potentials relaxed and DFT didn't.", "A separate calculation of its harmonic spectrum, by frozen waves, found no imaginary mode at its own wavevectors."]}, "run_times": {"this_property": ["The learned potential PET-OMAD, relaxation, and quasi-harmonic phonons in supercells (25-atom unit cell): 5.3 min on 4 vCPUs (AMD EPYC).", "The learned potential PET-MAD, relaxation, and quasi-harmonic phonons in supercells (25-atom unit cell): 5.8 min on 4 vCPUs (AMD EPYC).", "The learned potential PET-OMat, relaxation, and quasi-harmonic phonons in supercells (25-atom unit cell): 5.2 min on 4 vCPUs (AMD EPYC).", "r²SCAN single point, 34 runs (25 atoms, 81 k-points): 11 to 44 s each on 4 vCPUs, summing to 15 min.", "r²SCAN single point, 208 runs (50 atoms): from 10 s to 65 s (both of those: 16 k-points) on 16 vCPUs, summing to 78 min.", "Together these used 23 vCPU-hours."]}}